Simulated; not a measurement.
{"title": "A matched pair for the selective deposition of Mo: MoCl₅, with BuNH₂ as the inhibitor, on W(110) and on Si₃N₄", "precursor": "MoCl₅ [molybdenum pentachloride]", "inhibitor": "BuNH₂ [butylamine]", "co-reactant": "H₂ [hydrogen]", "series": ["Selective deposition: each precursor, after BuNH₂ [butylamine], on two surfaces. The first is bare W(110), and the second is amorphous Si₃N₄ with 4.3 NH₂ and 4.3 NH per nm²", "Selective deposition: MoCl₅ [molybdenum pentachloride], after each inhibitor, on two surfaces. The first is bare W(110), and the second is amorphous Si₃N₄ with 4.3 NH₂ and 4.3 NH per nm²"], "method": "Plane-wave PAW DFT, on periodic slabs. Learned potentials quenched any glass and proposed the poses and paths, and r²SCAN+rVV10 refined the lowest, so it gives the structures, bond lengths and charges. The other functionals' energies are single points on those structures, with hybrids only where the slab has a gap. A lower pose or path may exist, and only a few sorts of first reaction were searched. On a layer those were up to three sorts at what is left of the surface, and one attack on the inhibitor.", "known_errors": "Such calculations failed our test of whether they predict a measured selectivity. A kinetic rule, which we fixed beforehand, turned their energies into a call of growth on one surface, on the other, or with no selectivity. It was right for 22 of 50 published cases (44%), where always saying “no selectivity” is right for 25. Of the 25 selective cases it got 6 and had 3 backwards, and it called 9 of the other 25 selective. Where all the functionals agreed it was right for 19 of 38. On 24 further cases it got 11, as does that same guess. This tests the slabs, the energies and that rule together, and says nothing of any one energy's accuracy. The simpler comparisons of rates that are given here weren't tested themselves, and neither they nor the methods' agreement should be read as a forecast of whether or where a film grows. Each surface is one small, ideal patch, which is taken to stay as it is. A rate is that of the most reactive site that was found, however scarce, so a face with few such sites can seem as reactive as one with many. Steps, grain boundaries, dirt, later reactions, the precursor's decomposition in the gas and the growth of nuclei are left out, so a ratio of first steps' rates isn't a film's selectivity. This method's transition states missed our check against measurements: r²SCAN+rVV10 put 18 of 19, mostly of small molecules on silicon and metals, lower against the gas than experiments do, and was off by 0.38 eV on average (76% of their mean size, or 3.7 decades in a rate at 250 °C), and rev-vdW-DF2 by 0.30 eV (59%). A second check judged r²SCAN+rVV10's mean errors by pass marks that we fixed beforehand. Its measurements are mostly of small molecules, and its desorptions mostly of weakly bound ones, near 200 K. The 55 free-energy barriers to desorption from metals were 22% off, mostly too high, which passes, but is no better than guessing one value for all (rev-vdW-DF2 was 30% off, mostly too low, and misses). Without Au and Ag r²SCAN+rVV10's error is 32%, which would miss. The 31 on bare oxides and graphite were 18% off, which passes (rev-vdW-DF2 was 29% off, and misses). The 20 prefactors of desorption were 1.5 decades off, mostly too high, which only just passes, but is no better than guessing one value for all. The 16 free-energy barriers to a first reaction on metals were 26% off, mostly too low, which misses (rev-vdW-DF2 was 26% off, mostly too low, and misses). The 14 free-energy barriers to a layer's decomposition on metals were 51% off, mostly too high, which misses, and is no better than guessing one value for all (rev-vdW-DF2 was 50% off, and misses). The worst was four times too high, in a perfect layer that left its fragments no free site, and 3 more layers gave no value. The 10 chances that a precursor reacts at a collision were 4.2 decades off, too high in 8, which misses, and is no better than guessing one value for all (rev-vdW-DF2 was 4.0 decades off, too high in 8, and misses). About half of those references are our estimates from the dose that saturates a face, whereas the calculation is for its best site. The 12 chances that H₂ or CH₄ reacts at a collision with a metal were 1.6 decades off, too high in 12, which passes (rev-vdW-DF2 was 1.0 decades off, too high in 10, and passes). The 43 full layers' densities were 27% off, which misses. On metals the outcome was right for 42 of 43 molecules that react on heating, and 18 of 27 that leave whole, which misses. Another 5 of its slowest cases hadn't ended. No rate was checked for a precursor of Mo, Ru or Hf, on a native oxide, or for any precursor on a layer. The Si₃N₄ slab isn't in its lowest form. The values here count from the slab as it was prepared, unless they say otherwise.", "definitions": "Energies are electronic ones, in eV, with no zero-point term. A binding energy, a top and a reaction energy count from the surface and the molecule apart, and are negative where they lie lower. A reaction's top is its highest saddle, or what stands in for one, and its products may lie higher still. Its barrier is that top above the whole molecule's bound state, as it's given. No barrier was searched between that state and the gas or a path's start, so the desorption barrier is taken as the binding's size. A reaction's values are those of the site where its path was followed, and its product may lie lower at another. A table of the fastest reaction's rates takes each method's own fastest at each temperature. But on a layer each reaction's way in from the gas was followed too, and gives the top where it's the harder step. A layer's loss counts from the intact layer, with any co-reactant apart. It's that of one of the better-held molecules, so a weaker one may go sooner, and the last ones later. A method that has no value for it is given r²SCAN+rVV10's in the fates. Those and the uptakes are a freshly dosed layer's, before any co-reactant. A star marks what is bound to the surface, and ·H a molecule or ligand that has taken up a hydrogen.", "rates": {"about": "Rates are by transition-state theory, from each named method's energies on r²SCAN+rVV10's structures, with a value for each temperature. The spread is the range of the methods' logarithms. rev-vdW-DF2 and optB88-vdW are close kin, so their agreement shows little. Gases are ideal, with their translation, rigid rotation, symmetry number and spin. Calculated vibrations are r²SCAN+rVV10's harmonic ones, of the whole molecule and of the surface's light atoms that it engages. A small imaginary one counts as real, and any under 50 cm⁻¹ is raised to that. Vibrations from the clean face are r²SCAN+rVV10's harmonic ones for the same sort of state without the inhibitor, so they leave out any entropy that crowding takes. Estimated vibrations come from a rule of ours, which turns a gas's rigid motions into soft vibrations and is fitted to calculated ones, so their prefactors are only typical ones. On 919 calculated states, most of them outside that fit, it misses the free energy's thermal part by 12% on average (about 13-fold in a rate at 280 °C), and by far more with bulky ligands, so it's shifted to match a like calculated state where there is one. Every site is taken to cover 0.2 nm², to match the calculated one, to ignore its neighbours and to trap each molecule that strikes it while it's empty. Desorption follows from that by detailed balance. “At once” marks a constant over kT/h, about 10¹³ s⁻¹, where this theory fails and no spread is given. A reaction's rate is how fast an unreacted site is converted for good, if that were its only reaction. A product can fall back until its by-product leaves, or until a further step uses it up, which is assumed to take a second. Only the time that a site spends unreacted is counted, unless a reaction's note says otherwise, so a rate can exceed that step's. A layer's group that leaves as a molecule counts as lost only once it's in the gas. An H atom that splits off an arriving molecule on a metal is assumed not to return. The rate includes the wait for a molecule, so it can't exceed the collisions, and methods that all reach that limit may still differ on the barrier. Tunnelling, other conformers and a weakly bound molecule's free gliding are left out, so the spread isn't the whole error. These are single steps on an ideal face, and not rates of growth.", "celsius": [250, 400, 550], "pressures_Pa": {"inhibitor": 100, "co-reactant": 100}}, "surfaces": {"W(110)": {"is": "bare W(110)", "work_function_eV": {"r²SCAN+rVV10": 4.99}}, "Si₃N₄": {"is": "amorphous Si₃N₄ with 4.3 NH₂ and 4.3 NH per nm²", "note": "This is one patch of 1.2 nm² of one glass, whose sites differ from each other and from other patches'. Its top has tetrahedra that share an edge, which may be unusually reactive.", "slab's_band_edges_from_the_vacuum_eV": {"r²SCAN+rVV10": {"highest_filled": -4.53, "lowest_empty": -0.76}, "HSE06-D3(BJ)": {"highest_filled": -5.15, "lowest_empty": -0.75}}}}, "precursor_on_the_clean_surfaces": {"W(110)": {"cell": "1.13 nm², 64 atoms before the gas, 3×3 k-points and 510 eV", "doubts": ["Some of these results are doubtful; see the notes after them."], "whole_molecule": {"held_by": "4 bonds between its Mo and the face's W and 6 bonds between its Cl and the face's W", "shortest_distances_Å": {"its Mo to the face's W": 2.74, "its Cl to the face's W": 2.42}, "its_most_stretched_bond": "Mo–Cl, by 18%", "bader_charge_of_the_bound_molecule_e": -1.73, "binding_energy_eV": {"r²SCAN+rVV10": -6.79, "rev-vdW-DF2": -6.19, "optB88-vdW": -6.05, "spread": "0.74 eV (11%)"}, "vibrations": "calculated", "desorption": {"log10_prefactor_per_second_at_400_C": 18.0, "log10_rate_constant_per_second": {"r²SCAN+rVV10": [-46.1, -31.8, -22.7], "rev-vdW-DF2": [-40.3, -27.3, -19.1], "optB88-vdW": [-39.0, -26.3, -18.2], "spread": [7.1, 5.5, 4.5]}}}, "fastest_reaction_by_r²SCAN+rVV10_at_400_C": {"equation": "MoCl₅ → MoCl₄* + Cl*", "doubts": ["Some of these results are doubtful; see the notes after them."], "sort": "scission of its Mo–Cl bond", "lengths_at_its_top_Å": {"Mo–Cl, parting": 2.69}, "bader_charge_of_the_gas's_atoms_at_its_end_e": -1.92, "vibrations": "calculated", "log10_prefactor_per_second_at_400_C": 12.5, "notes_on_the_results": {"doubts": ["By r²SCAN+rVV10 at 400 °C its product mostly falls back, so its rate rests on the assumed further step, and would be higher if that is quicker, as when its parts move apart on the metal or one of them desorbs."]}}, "notes_on_the_results": {"doubts": ["The search for poses also met a reacted state (MoCl₅ → MoCl₃* + Cl* + Cl*) at about -7.4 eV in r²SCAN+rVV10, below the bound molecule and every product on the surface that is given. No path to it is given, so the molecule may be held more firmly than these values and rates suggest."]}}, "Si₃N₄": {"cell": "1.16 nm², 105 atoms before the gas, 1×1 k-points and 510 eV", "doubts": ["Some of these results are doubtful; see the notes after them."], "whole_molecule": {"held_by": "1 bond between its Mo and the face's N and 2 hydrogen bonds between its Cl and the face's H", "shortest_distances_Å": {"its Mo to the face's N": 1.88, "its Cl to the face's H": 2.08}, "its_most_stretched_bond": "Mo–Cl, by 10%", "bader_charge_of_the_bound_molecule_e": -0.68, "binding_energy_eV": {"r²SCAN+rVV10": -2.49, "rev-vdW-DF2": -2.27, "optB88-vdW": -2.47, "HSE06-D3(BJ)": -2.83, "spread": "0.56 eV (22%)"}, "vibrations": "calculated", "desorption": {"log10_prefactor_per_second_at_400_C": 18.3, "log10_rate_constant_per_second": {"r²SCAN+rVV10": [-4.3, 0.8, 3.9], "rev-vdW-DF2": [-2.2, 2.4, 5.2], "optB88-vdW": [-4.1, 0.9, 4.1], "HSE06-D3(BJ)": [-7.5, -1.8]}}}, "fastest_reaction_by_r²SCAN+rVV10_at_400_C": {"equation": "N–H* + MoCl₅ → N–MoCl₄* + HCl", "sort": "exchange of its Cl with the face's N–H", "lengths_at_its_top_Å": {"N–H, parting": 3.25, "Mo–Cl, parting": 3.53, "Mo–N, forming": 1.92}, "vibrations": "calculated", "log10_prefactor_per_second_at_400_C": 12.4, "notes_on_the_results": {"doubts": ["At its path's end the HCl has given its proton to another atom, so its desorption energy includes its forming again."]}}, "other_reactions": [{"equation": "MoCl₅ → MoCl₅*, with new covalent bonds", "notes_on_the_results": {"doubts": ["At 400 °C its product mostly falls back."]}}], "notes_on_the_results": {"doubts": ["One of the face's protons moved to, or well towards, another atom under the bound molecule. The binding includes that, and no barrier to it was searched for."]}}}, "inhibitor_on_the_clean_surfaces": {"W(110)": {"cell": "1.13 nm², 64 atoms before the gas, 3×3 k-points and 510 eV", "whole_molecule": {"held_by": "1 bond between its N and the face's W", "shortest_distances_Å": {"its N to the face's W": 2.28}, "bader_charge_of_the_bound_molecule_e": 0.01, "binding_energy_eV": {"r²SCAN+rVV10": -1.8, "optB88-vdW": -1.64}, "vibrations": "calculated", "desorption": {"log10_prefactor_per_second_at_400_C": 17.8, "log10_rate_constant_per_second": {"r²SCAN+rVV10": [5.2, 7.5], "rev-vdW-DF2": [3.5, 6.7, 8.7], "optB88-vdW": [3.0, 6.3, 8.4]}}}, "fastest_reaction_by_r²SCAN+rVV10_at_400_C": {"equation": "BuNH₂ → C₄H₁₀N* + H*, by C–H scission", "doubts": ["Some of these results are doubtful; see the notes after them."], "sort": "scission of one of its C–H bonds", "lengths_at_its_top_Å": {"C–H, parting": 1.48}, "bader_charge_of_the_gas's_atoms_at_its_end_e": -0.95, "vibrations": "calculated", "log10_prefactor_per_second_at_400_C": 12.4, "notes_on_the_results": {"doubts": ["By r²SCAN+rVV10 at 400 °C its H could return within a second, so its rate holds only if that H is carried off.", "Its reaction energy is that of a lower form of the product, to which no way was calculated."]}}, "other_reactions": [{"equation": "BuNH₂ → C₄H₁₀N* + H*, by N–H scission"}]}, "Si₃N₄": {"cell": "1.16 nm², 105 atoms before the gas, 1×1 k-points and 510 eV", "whole_molecule": {"held_by": "1 bond between its N and the face's Si and 1 hydrogen bond between its H and the face's N", "shortest_distances_Å": {"its N to the face's Si": 2.08, "its H to the face's N": 2.15}, "bader_charge_of_the_bound_molecule_e": 0.0, "binding_energy_eV": {"r²SCAN+rVV10": -0.91, "rev-vdW-DF2": -0.82, "optB88-vdW": -0.95, "HSE06-D3(BJ)": -0.92, "ωB97M-V": -0.92, "spread": "0.13 eV (14%)"}, "vibrations": "calculated", "desorption": {"log10_prefactor_per_second_at_400_C": 18.2, "log10_rate_constant_per_second": {"r²SCAN+rVV10": [11.0, 12.6, "at once"], "rev-vdW-DF2": [11.9, "at once", "at once"], "optB88-vdW": [10.6, 12.3, "at once"], "HSE06-D3(BJ)": [11.0, 12.6, "at once"], "ωB97M-V": [10.9, 12.6, "at once"], "spread": [null, null]}}}, "fastest_reaction_by_r²SCAN+rVV10_at_400_C": {"equation": "BuNH₂ → C₄H₁₁N*, with new covalent bonds, with further changes of bonds", "doubts": ["Some of these results are doubtful; see the notes after them."], "sort": "a reaction in which the face's N–Si bond parts", "lengths_at_its_top_Å": {"N–Si, parting": 2.35, "N–Si, forming": 2.24}, "bader_charge_of_the_gas's_atoms_at_its_end_e": -0.01, "vibrations": "calculated", "log10_prefactor_per_second_at_400_C": 13.2, "notes_on_the_results": {"doubts": ["By r²SCAN+rVV10 at 400 °C its product mostly falls back, so its rate rests on the assumed further step, and would be higher if that is quicker.", "Bonds other than its own changed too, and the energies include that.", "Its reaction energy is that of a lower form of the product, to which no way was calculated."]}}, "other_reactions": [{"equation": "BuNH₂ → C₄H₁₀N* + H*, by N–H scission, opening one of the face's Si–N bonds", "notes_on_the_results": {"doubts": ["At 400 °C its product mostly falls back."]}}, {"equation": "NH₂* + BuNH₂ → C₄H₁₀N* + NH₃", "doubts": ["Some of these results are doubtful; see the notes after them."], "r²SCAN+rVV10": {"reaction_energy_with_the_by_product_in_the_gas_eV": -0.2}, "notes_on_the_results": {"doubts": ["A stretch of its way has no located saddle, and a higher one may lie there."]}}]}}, "inhibitor_layers": {"W(110)": {"form": "a layer of C₄H₁₀N from BuNH₂, held by N–W bonds (BuNH₂ → C₄H₁₀N* + ½ H₂)", "molecules_in_the_cell": 9, "molecules_per_nm2": 6.1, "height_Å": 7.3, "bonds_to_the_face": {"N–W": {"for_each_molecule": 2.0, "mean_Å": 2.2}}, "share_of_the_face_hidden_from_above": 1.0, "widest_opening_from_above_Å": 0.0, "widest_opening_with_one_missing_Å": 0.4, "energy_of_adding_the_first_eV": {"r²SCAN+rVV10": -1.8, "rev-vdW-DF2": -1.68, "optB88-vdW": -1.74, "spread": "0.12 eV (7%)"}, "loss_by_heat": {"equation": "C₄H₁₀N* → C₄H₉N + H*", "doubts": ["Some of these results are doubtful; see the notes after them."], "reaction_energy_with_the_by_product_in_the_gas_eV": {"r²SCAN+rVV10": 1.78, "rev-vdW-DF2": 1.58, "optB88-vdW": 1.79, "spread": "0.21 eV (12%)"}, "vibrations": "calculated", "log10_rate_per_molecule_per_second": {"r²SCAN+rVV10": [4.5, 6.9, 8.1], "rev-vdW-DF2": [5.0, 6.8, 8.0], "optB88-vdW": [3.8, 6.0, 7.3], "spread": [1.2, 0.9, 0.8]}, "notes_on_the_results": {"doubts": ["The layer is crowded, in that its weakest molecule gains 0.7 eV less than a lone one in r²SCAN+rVV10. Any one molecule's loss can relieve that, so a fast loss may only thin the layer."]}}}, "Si₃N₄": {"doubts": ["Some of these results are doubtful; see the notes after them."], "height_Å": 4.5, "bonds_to_the_face": {"N–Si": {"for_each_molecule": 1.0, "mean_Å": 2.02}}, "hydrogen_bonds": {"its N–H to the face's N": {"for_each_molecule": 1.0, "mean_Å": 2.07}}, "share_of_the_face_hidden_from_above": 0.51, "widest_opening_from_above_Å": 5.2, "widest_opening_with_one_missing_Å": 8.0, "face's_protons_left_in_the_cell": {"N–H": 15}, "energy_of_adding_the_first_eV": {"r²SCAN+rVV10": -1.47, "rev-vdW-DF2": -1.35, "optB88-vdW": -1.51, "HSE06-D3(BJ)": -1.39}, "loss_by_heat": {"equation": "C₄H₁₁N* → C₄H₈ + H₂N* + H*", "doubts": ["Some of these results are doubtful; see the notes after them."], "reaction_energy_with_the_by_product_in_the_gas_eV": {"rev-vdW-DF2": 0.4, "optB88-vdW": 0.5, "HSE06-D3(BJ)": 0.58, "ωB97M-V": 0.41}, "vibrations": "calculated", "log10_rate_per_molecule_per_second": {"r²SCAN+rVV10": [-2.3, 1.0, 3.1], "rev-vdW-DF2": [3.3], "optB88-vdW": [-2.1, 1.1], "HSE06-D3(BJ)": [-3.4, 0.1, 2.4], "ωB97M-V": [-3.1, 0.3, 2.5]}, "notes_on_the_results": {"doubts": ["Another proposed path, which might be lower, came to nothing in DFT.", "The layer is crowded, in that its weakest molecule gains 0.8 eV less than a lone one in r²SCAN+rVV10. Any one molecule's loss can relieve that, so a fast loss may only thin the layer."]}}, "notes_on_the_results": {"doubts": ["The layer that we call full hides 51% of the face, not counting the face's own groups, and has an opening 5.2 Å wide. Molecules in another form might fill that."]}}}, "precursor_on_a_full_layer": {"W(110)": {"note": "These take the layer as given, though r²SCAN+rVV10 doesn't show it to stay at 250 or 400 or 550 °C.", "cell": "1.48 nm², with 219 atoms in the slab and its layer, 2×2 k-points and a cutoff of 510 eV", "doubts": ["Some of these results are doubtful; see the notes after them."], "whole_molecule": {"held_by": "the charge that it has traded with the surface, with no bond or hydrogen bond, going by distances", "shortest_distances_Å": {"its Mo to an inhibitor's H": 2.99}, "height_of_its_Mo_above_the_undisturbed_layer's_highest_heavy_atom_Å": 3.0, "bader_charge_of_the_bound_molecule_e": -0.66, "binding_energy_eV": {"r²SCAN+rVV10": -1.61, "rev-vdW-DF2": -1.31, "optB88-vdW": -1.54, "spread": "0.30 eV (19%)"}, "vibrations": "estimated", "desorption": {"log10_prefactor_per_second_at_400_C": 16.8, "log10_rate_constant_per_second": {"r²SCAN+rVV10": [2.7, 5.9, 7.9], "rev-vdW-DF2": [5.6, 8.1, 9.7], "optB88-vdW": [3.4, 6.4, 8.3], "spread": [2.9, 2.2, 1.8]}}}, "fastest_reaction_by_r²SCAN+rVV10_at_400_C": {"doubts": ["Some of these results are doubtful; see the notes after them."], "sort": "an attack at the N that anchors the inhibitor, with a ligand going to the face's W", "reaction_energy_with_the_by_product_in_the_gas_eV": {"r²SCAN+rVV10": -1.04, "rev-vdW-DF2": -1.04, "optB88-vdW": -0.87, "spread": "0.17 eV (16%)"}, "vibrations": "estimated", "log10_prefactor_per_second_at_400_C": 12.2, "notes_on_the_results": {"doubts": ["A constrained structure stands in for its transition state, so its rate is rough.", "Its top is a structure with the whole precursor held where its way in between the inhibitors was hardest in the learned potential. That top, and so the barrier, are those of getting in between the inhibitors, and not of the change in bonds.", "The surface without what leaves was built afresh from the undisturbed layer, which gave a lower form than the search's own. No path to that form was searched.", "Other bonds changed too, or an inhibitor was pushed up, and the energies include that."]}}, "notes_on_the_results": {"doubts": ["The bound precursor is partly or wholly an ion, with no bond to the face or the layer. Such ions repel, so this binding holds only for about one to a cell, and doesn't show that they would fill the sites. No hybrid checked that transfer of charge, which semilocal functionals tend to overstate."]}}, "Si₃N₄": {"note": "These take the layer as given, though r²SCAN+rVV10 doesn't show it to stay at 400 or 550 °C.", "cell": "1.16 nm², with 137 atoms in the slab and its layer, 1×1 k-points and a cutoff of 510 eV", "not_searched": ["The clean face's reaction MoCl₅ → MoCl₅*, with new covalent bonds wasn't searched here."], "whole_molecule": {"held_by": "bonding of its Mo to the face's N, hydrogen bonding of its Cl to an inhibitor's H and hydrogen bonding of its Cl to the face's H", "shortest_distances_Å": {"its Cl to an inhibitor's H": 2.17, "its Mo to the face's N": 2.36}, "height_of_its_Mo_above_the_undisturbed_layer's_highest_heavy_atom_Å": -0.3, "bader_charge_of_the_bound_molecule_e": -0.95, "binding_energy_eV": {"r²SCAN+rVV10": -2.46, "rev-vdW-DF2": -1.98, "optB88-vdW": -2.32, "HSE06-D3(BJ)": -2.68, "spread": "0.70 eV (28%)"}, "vibrations": "estimated", "desorption": {"log10_prefactor_per_second_at_400_C": 19.1, "log10_rate_constant_per_second": {"r²SCAN+rVV10": [-4.2, 1.0, 4.3], "rev-vdW-DF2": [0.4, 4.6, 7.2], "optB88-vdW": [-2.8, 2.1, 5.2], "HSE06-D3(BJ)": [-6.3, -0.7, 2.9], "spread": [6.7, 5.3, 4.3]}}}, "other_reactions": [{"equation": "[C₄H₁₁N]* + MoCl₅ → [C₄H₁₁N]·MoCl₅, where the inhibitor's group is in square brackets", "doubts": ["Some of these results are doubtful; see the notes after them."], "r²SCAN+rVV10": {"reaction_energy_with_the_by_product_in_the_gas_eV": -0.58}, "notes_on_the_results": {"doubts": ["Its saddle wasn't followed down to the reactants and the products."]}}]}}, "precursor_on_a_layer_with_one_molecule_missing": {"Si₃N₄": {"note": "These take the layer as given, though r²SCAN+rVV10 doesn't show it to stay at 400 or 550 °C.", "cell": "1.16 nm², with 121 atoms in the slab and its layer, 1×1 k-points and a cutoff of 510 eV", "not_searched": ["The clean face's reaction MoCl₅ → MoCl₅*, with new covalent bonds wasn't searched here."], "whole_molecule": {"held_by": "bonding of its Mo to the face's N, hydrogen bonding of its Cl to an inhibitor's H and hydrogen bonding of its Cl to the face's H", "shortest_distances_Å": {"its Cl to the face's H": 2.53, "its Cl to an inhibitor's H": 2.33, "its Mo to the face's N": 2.26}, "height_of_its_Mo_above_the_undisturbed_layer's_highest_heavy_atom_Å": -0.4, "bader_charge_of_the_bound_molecule_e": -0.46, "binding_energy_eV": {"r²SCAN+rVV10": -1.91, "rev-vdW-DF2": -1.75, "optB88-vdW": -1.98, "HSE06-D3(BJ)": -1.89, "spread": "0.23 eV (12%)"}, "vibrations": "estimated", "desorption": {"log10_prefactor_per_second_at_400_C": 19.1, "log10_rate_constant_per_second": {"r²SCAN+rVV10": [1.2, 5.2, 7.7], "rev-vdW-DF2": [2.7, 6.4, 8.7], "optB88-vdW": [0.4, 4.6, 7.2], "HSE06-D3(BJ)": [5.2, 7.8]}}}, "other_reactions": [{"equation": "[C₄H₁₁N]* + MoCl₅ → [C₄H₁₁N]·MoCl₅, where the inhibitor's group is in square brackets", "doubts": ["Some of these results are doubtful; see the notes after them."], "notes_on_the_results": {"doubts": ["Other bonds changed too, or an inhibitor was pushed up, and the energies include that."]}}], "notes_on_the_results": {"doubts": ["The precursor binds less strongly here than on the full layer. That layer's pose was tried here too, less the missing molecule, and did worse than there."]}}}, "comparison": {"about": "These are calculated steps on ideal slabs, and no forecast of whether or where a film grows, even where the methods agree. A rule that we built on such steps called 22 of 50 published cases of selective deposition rightly (44%), where always saying “no selectivity” gets 25. What follows comes from the same states as the rates above. The precursor's uptake is how often an empty site gains it for at least a second. Where the bound molecule stays that long, every collision is assumed to count, less any that a calculated saddle before that state turns back. Otherwise it's the collisions times the chance of its likeliest reaction that leaves its central atom there. It has a range where a product can fall back or carry that atom off, or where the whole molecule, if it ignored its neighbours, would fill most sites but leaves within a second, as the further step that uses that state up takes a second or no time. Where r²SCAN+rVV10 has a by-product leave within that second, its calculated exit is the further step, and gives no range. By our own criterion the inhibitor stays where a lone molecule takes the layer's form within 100 s at 100 Pa, and then can't return to the gas within a second. A form that loses an H to a metal, or an acidic one to a bare metallic nitride's N or a metal's adsorbed O (whose hop to the metal is assumed), stays instead unless it's over 0.2 eV uphill in free energy, with that H adsorbed or gone as H₂ at 0.1 Pa, and always where we lack the H's energy. The layer is then taken to be complete, unless heat removes one of its molecules, or takes one over the top of a scission on a metal (other than a β hydrogen's), within a second, which may only thin it, and the precursor then has no rate. Nor has it where a form that wouldn't last crosses such a top, or loses one of two fragments other than H, sooner than it returns to the gas. Otherwise, where no form stays the surface is taken to be clean, though a few molecules may still break there, and where only another form does, whose layer wasn't calculated, the precursor has no rate. A layer is full by our own cut-off on what a further molecule gains, and a missing molecule's site is as it was before the inhibitor came. Further bonds, cross-links and reactions of a molecule's leftover ligands are left out, and only a few sorts of loss were searched. A form that has given off a by-product is assumed not to return, though on a hydroxylated oxide it might, by taking a neighbouring OH's proton.", "the_inhibitor's_fate": {"W(110)": {"r²SCAN+rVV10": ["thins or decomposes", "thins or decomposes", "thins or decomposes"], "rev-vdW-DF2": ["thins or decomposes", "thins or decomposes", "thins or decomposes"], "optB88-vdW": ["thins or decomposes", "thins or decomposes", "thins or decomposes"]}, "Si₃N₄": {"r²SCAN+rVV10": ["stays but may not fill its layer", "doesn't stay", "doesn't stay but may change the face"], "rev-vdW-DF2": ["reacts too slowly to stay", "doesn't stay", "doesn't stay"], "optB88-vdW": ["stays but may not fill its layer", "doesn't stay but may change the face", "doesn't stay but may change the face"], "HSE06-D3(BJ)": ["reacts too slowly to stay", "doesn't stay", "doesn't stay"], "ωB97M-V": ["reacts too slowly to stay", "doesn't stay", "doesn't stay"]}}, "log10_of_the_precursor's_uptake_on_W(110)_over_that_on_Si₃N₄": {"without the inhibitor": {"r²SCAN+rVV10": [0.0, 0.1, 0.5], "rev-vdW-DF2": [0.0, 0.5, "0.4 to 1.4"], "optB88-vdW": [0.0, 0.0]}}, "at_400_C": {"the inhibitor": "By r²SCAN+rVV10, on W(110) the inhibitor thins or decomposes, and on Si₃N₄ it doesn't stay. On W(110) heat removes a better-held molecule of the layer in about 10^-7 s (C₄H₁₀N* → C₄H₉N + H*, +1.8 eV). What that leaves can differ from the calculated gap. On W(110) the layer's form comes from scission of its N–H bond, but a lone molecule mostly reacts by scission of one of its C–H bonds, from which no way to that form was calculated.", "without the inhibitor": "By r²SCAN+rVV10, on W(110) the precursor binds by 6.8 eV and stays, and is assumed to be taken up at every collision, which is an upper limit, as any barrier on its way in is left out. On Si₃N₄ the precursor is taken up by reacting (N–H* + MoCl₅ → N–MoCl₄* + HCl), at about 10^4 s⁻¹. On Si₃N₄ that uptake is an empty site's, but most sites hold the whole molecule, and so react at about 10^2 s⁻¹. Its calculated uptake is within tenfold on the two by all 3 methods. It's over 1 s⁻¹ on both by all 3 methods."}}, "run_times": {"about": "Measured hours of all the calculations that this pair draws on, most of which other records share. A card is a GPU.", "programs": ["dft", "dft", "PET-MAD-S 1.6.0", "simple-dftd3 1.7"], "r²SCAN+rVV10": {"core_hours": 2026.38}, "rev-vdW-DF2": {"core_hours": 243.17}, "optB88-vdW": {"core_hours": 230.84}, "HSE06-D3(BJ)": {"core_hours": 55.48, "card_hours": 0.13}, "ωB97M-V": {"core_hours": 11.74, "card_hours": 0.11}, "searches, and other runs": {"core_hours": 753.72, "card_hours": 0.29}}}